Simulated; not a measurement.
{"formula": "Sc3ZnO", "space_group": "Pm-3m", "property": "surface energy and work function", "of": {"face": "(1 0 0)", "terminations": ["ScZn, with Sc2O at 2.17 Å beneath it as cut", "Sc2O, with ScZn at 2.17 Å beneath it as cut"]}, "method": {"name": "r²SCAN on a slab", "program": "dft", "known_error": "In our r²SCAN tests, work functions were 0.2 eV too low on average and up to 0.7 (37 faces of 16 crystals), and five elements' mean surface energies within 21% of measurement; compounds' are untested."}, "notes": ["The surface stress is rough: in our test on one face of a metal, it went from 0.8 to 1.9 N/m with the mesh and the thickness.", "The cut breaks 21.2 Sc–Sc (3.07 Å), 21.2 Sc–Zn (3.07 Å) and 5.3 Sc–O (2.17 Å) bonds per nm², for the two new faces together.", "The slab's two sides differ, so its energy and stress are their means, and any pair of numbers is in the order of the terminations.", "The slab is bare and stoichiometric. A learned potential (PET-OMat) chose its cut and starting positions, from which r²SCAN relaxed it, with its middle held. A reconstruction may have been missed, and no other thickness was tried."], "values": {"mean_surface_energy_J_per_m2": 1.38, "work_function_eV": [3.07, 3.27], "mean_tensile_surface_stress_averaged_over_directions_N_per_m": 1.6, "outer_atoms_move_out_from_slab_middle_A": [{"Sc": 0.04, "Zn": -0.32}, {"Sc": 0.0, "O": 0.05}]}, "structure": {"cell": {"a": 4.346}, "sites": [["Sc", "3c", 0, 0.5, 0.5], ["Zn", "1a", 0, 0, 0], ["O", "1b", 0.5, 0.5, 0.5]], "relaxed_in": "r²SCAN", "starting_structure": "a calculated one from the Open Quantum Materials Database", "slab": {"atoms": 20, "thickness_A": 17.4, "surface_cell": {"a": 4.35, "b": 4.35, "gamma": 90.0}}}, "ground_state": {"method": "r²SCAN", "program": "dft", "energy_above_hull_meV_per_atom": 0, "magnetic_order": "none"}, "run_times": {"this_property": ["The learned potential PET-OMat, first guess at the structure, which DFT may not use (5 atoms): 9 s on 4 vCPUs (AMD EPYC).", "The learned potential PET-OMat, screening and relaxations of candidate slabs, 3 runs (at most 112 atoms): from 54 s (1 face) to 88 s (7 faces) on 16 vCPUs, summing to 3.6 min.", "r²SCAN relaxation in a fixed cell (20 atoms, 81 k-points, cell with vacuum, 4 steps): 47 s on 4 vCPUs (Intel Xeon 6975P-C).", "r²SCAN single point, 3 runs: from 11 s (5 atoms, 2,535 k-points) to 46 s (20 atoms, 169 k-points, cell with vacuum) on 4 vCPUs (Intel Xeon), summing to 96 s.", "r²SCAN single point (10 atoms, 1,404 k-points): 36 s on 16 vCPUs (AMD EPYC).", "r²SCAN relaxation in a fixed cell, 4 runs (cell with vacuum): from 26 s (25 atoms, 54 k-points, 4 steps) to 1.7 min (60 atoms, 24 k-points, 6 steps) on 16 vCPUs (AMD EPYC), summing to 3.2 min.", "r²SCAN single point, 4 runs (cell with vacuum): from 27 s (30 atoms, 81 k-points) to 1.7 min (60 atoms, 54 k-points) on 16 vCPUs (AMD EPYC), summing to 3.5 min.", "r²SCAN single point (5 atoms, 2,106 k-points): 37 s on 4 vCPUs (AMD EPYC).", "Together these used 3.1 vCPU-hours.", "These runs were for 5 cuts of its faces together."]}}